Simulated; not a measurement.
{"formula": "ScP2O7", "space_group": "P2_1", "property": "magnetic ground state among collinear orders", "method": {"name": "r²SCAN", "program": "dft", "known_error": "On insulators without a U in our tests, it told rightly whether a magnet has a net moment or is an antiferromagnet in 124 of 135, missed measured ordered moments by 0.4 μB on average, and gave an order to 9 of 22 that really have none. Its competing phases and elements may have used any of our builds. Put on one zero, their energies agreed within 0.13 meV per atom in nine of ten, but about one magnetic run in fifty ended in another state."}, "notes": ["The moments are spins alone, and a site's is that within a sphere whose radius is about 0.4 of its atom's shortest bond.", "A label such as O1 counts that element's sites, in the structure's order.", "By the formula's charges, its anions' p bands have holes, which r²SCAN tends to spread too far. A real crystal would probably trap those, on single anions or between two, and so have a wider gap."], "caution": "Some of these results are doubtful; see the notes after them.", "values": {"magnetic_order": "ferromagnetic", "kind_of_order_is_decided_in_this_method": false, "net_moment_μB_per_formula_unit": 1.0, "magnetisation_T": 0.078, "site_moments_μB": {"O1": 0.16, "O2": 0.18, "O3": 0.07, "O4": 0.11, "O6": 0.14, "O7": 0.13}, "list_of_orders": [{"order": "parallel spins", "energy_meV_per_magnetic_atom": 0}, {"order": "spins opposed in none of the O1–O2 pairs at 3.61 Å, none at 4.80 Å and all of the O1–O1 pairs at 4.97 Å", "energy_meV_per_magnetic_atom": 0.4}, {"order": "spins opposed in all of the O1–O2 pairs at 3.61 Å, none at 4.80 Å and all of the O1–O1 pairs at 4.97 Å (0.2 μB on only half of the O)", "energy_meV_per_magnetic_atom": 0.7}]}, "structure": {"cell": {"a": 5.149, "b": 8.456, "c": 7.112, "beta": 105.42}, "sites": [["Sc", "2a", 0.2062, 0, 0.2306], ["P", "2a", 0.2616, 0.2607, 0.6166], ["P", "2a", 0.3839, 0.6837, 0.0069], ["O", "2a", 0.0312, 0.3274, 0.6885], ["O", "2a", 0.1538, 0.5654, 0.9674], ["O", "2a", 0.1629, 0.1608, 0.4375], ["O", "2a", 0.2809, 0.8502, 0.0133], ["O", "2a", 0.4289, 0.1419, 0.7806], ["O", "2a", 0.4498, 0.1623, 0.1374], ["O", "2a", 0.4488, 0.3937, 0.5932]], "relaxed_in": "r²SCAN", "starting_structure": "a calculated one from the Alexandria database"}, "ground_state": {"method": "r²SCAN", "program": "dft", "energy_above_hull_meV_per_atom": 125}, "notes_on_the_results": {"notes": ["By their coarse meshes of k-points, the list's energies can be several meV off.", "The magnetic order is undecided, since the lowest states are too close to rank with confidence. One of them has opposed spins and no net moment, and the values are for another.", "This is the lowest state found from 19 collinear starts. The list's distances and energies, per magnetic atom, are from rougher runs with fewer k-points, on the structure relaxed from parallel spins. With the full k-points, and relaxed only where that promised a gain, the best other state lies 0.4 meV per magnetic atom higher. The list leaves out further states, from +0.8 up. The atoms that count as magnetic here are 5/7 of the O."]}}